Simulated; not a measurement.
{"formula": "FeCu4Al5", "space_group": "P4/mmm", "property": "relaxed structure and formation energy", "method": {"name": "r²SCAN", "program": "dft", "known_error": "On magnetic metals in our tests, it missed measured formation enthalpies by 0.08 eV per atom and volumes by 2% on average. Its competing phases and elements may have used any of our builds. Put on one zero, their energies agreed within 0.13 meV per atom in nine of ten, but about one magnetic run in fifty ended in another state."}, "notes": ["A learned potential took the relaxation's first steps, and DFT finished it. No distortion of lower symmetry was looked for, except any that an order of spins or orbitals brings, so the crystal may be unstable against one.", "The hull is built from a list of measured and predicted phases of these elements, in the same method. Most of those were relaxed by a learned potential and then loosely by DFT, which in a few left the potential's cell as it was.", "In our tests the cohesive energies of 22 transition metals missed by 0.4 eV per atom on average, and a compound carries its elements' errors in proportion.", "The states at the Fermi level are averaged over about 0.1 eV.", "A label such as Cu1 counts that element's sites, in the structure's order.", "The formation energy is relative to ferromagnetic bcc Fe, fcc Cu and fcc Al.", "Our list of phases has no other structure of this formula, so none was compared.", "r²SCAN puts the magnetic metals Cr, Fe and Co too low in energy beside many of their compounds, so one that has been made can seem unstable, most of all where that element is among its competing phases. In our tests, the formation energies of CoSb, Co₂P, Zr₂Co, HfCo₂, FeGe, FeSi and Cr₃Si lay about 0.1 to 0.2 eV per atom above measured ones, but those of Pt's alloys with Cr or Fe (CrPt₃, FePt, FePt₃ and Fe₃Pt) lay about as far below.", "r²SCAN can give a metal moments that are too large, or that the real one lacks, and can choose the wrong order."], "values": {"formation_energy_eV_per_atom": -0.216, "energy_above_hull_meV_per_atom": 35, "cohesive_energy_eV_per_atom": 4.04, "band_gap_eV": 0.0, "states_at_fermi_level_per_eV_per_atom": 0.2, "unenhanced_sommerfeld_coefficient_mJ_per_K2_per_mol_of_atoms": 0.46, "density_g_per_cm3": 5.84, "volume_Å3_per_atom": 12.65, "magnetic_order": "antiferromagnetic", "kind_of_order_is_decided_in_this_method": true, "net_moment_μB_per_formula_unit": 0.0, "dimensions_of_bonding": 3, "is_polar": false, "nearest_neighbours_Å": {"Fe–Al": 2.47, "Cu–Al": 2.54}, "neighbours": {"Fe": "8 Al at 2.47 Å and 2 Cu at 2.86 Å", "Cu1": "8 Al (4 at 2.55 and 4 at 2.58 Å), 1 Fe at 2.86 Å and 5 Cu (4 at 2.94 and 1 at 3.00 Å)", "Cu2": "8 Al (4 at 2.54 and 4 at 2.57 Å) and 6 Cu (1 at 2.92, 4 at 2.94 and 1 at 3.00 Å)", "Al1": "8 Cu at 2.54 Å and 6 Al (4 at 2.94 and 2 at 2.98 Å)", "Al2": "4 Fe at 2.47 Å, 4 Cu at 2.58 Å and 6 Al (1 at 2.65, 4 at 2.94 and 1 at 3.01 Å)", "Al3": "8 Cu (4 at 2.55 and 4 at 2.57 Å) and 6 Al (4 at 2.94, 1 at 2.98 and 1 at 3.01 Å)"}, "shortest_distances_of_other_pairs_Å": {"Fe–Fe": 2.94}, "lowest_mixture_of_other_formulas": [{"formula": "FeCu2Al4", "space_group": "R-3m", "share_of_atoms": 0.7, "formation_energy_eV_per_atom": -0.259, "structure_is_by_analogy": true}, {"formula": "Cu9Al4", "space_group": "P-43m", "share_of_atoms": 0.26, "formation_energy_eV_per_atom": -0.23, "structure_is_from": "the Materials Project"}, {"formula": "CuAl", "space_group": "C2/m", "share_of_atoms": 0.04, "formation_energy_eV_per_atom": -0.238, "structure_is_from": "the Materials Project"}], "energy_above_that_mixture_meV_per_atom": 35}, "structure": {"cell": {"a": 2.94, "c": 14.63}, "sites": [["Fe", "1a", 0, 0, 0], ["Cu", "2g", 0, 0, 0.1954], ["Cu", "2g", 0, 0, 0.4002], ["Al", "1d", 0.5, 0.5, 0.5], ["Al", "2h", 0.5, 0.5, 0.0905], ["Al", "2h", 0.5, 0.5, 0.2964]], "relaxed_in": "r²SCAN", "before_relaxation": {"source": "a calculated one from the Alexandria database", "space_group": "P4/mmm", "cell": {"a": 2.986, "c": 14.546}, "sites": [["Fe", "1a", 0, 0, 0], ["Cu", "2g", 0, 0, 0.1951], ["Cu", "2g", 0, 0, 0.4003], ["Al", "1d", 0.5, 0.5, 0.5], ["Al", "2h", 0.5, 0.5, 0.0905], ["Al", "2h", 0.5, 0.5, 0.2972]]}}, "notes_on_the_results": {"notes": ["The relaxed crystal is itself among the listed phases, one from Alexandria.", "Its electrons could fill whole bands, but these overlap the next by at least 1.32 eV."]}, "run_times": {"relaxation_and_ground_state": ["The learned potential PET-OMat, first guess at the structure, which DFT may not use (10 atoms): 10 s on 4 vCPUs (Intel Xeon).", "r²SCAN single point, 13 runs: from 7 s (10 atoms, 288 k-points, light settings) to 37 s (10 atoms, 676 k-points, spin-polarised) on 4 vCPUs (AMD EPYC), summing to 4.1 min.", "r²SCAN single point, 10 runs (spin-polarised): from 11 s (20 atoms, 128 k-points, light settings) to 47 s (40 atoms, 108 k-points, light settings) on 16 vCPUs (AMD EPYC), summing to 3.6 min.", "r²SCAN relaxation, 2 runs (10 atoms, 324 k-points): 18 s (6 steps) and 18 s (5 steps) on 4 vCPUs (AMD EPYC).", "r²SCAN relaxation, 7 runs: from 12 s (10 atoms, 676 k-points, 6 steps) to 26 s (20 atoms, 400 k-points, spin-polarised, 5 steps) on 16 vCPUs (AMD EPYC), summing to 2.0 min.", "r²SCAN single point with band energies (20 atoms, 400 k-points, bands at 106 k-points, spin-polarised): 38 s on 16 vCPUs (AMD EPYC).", "Together these used 2.0 vCPU-hours."]}}